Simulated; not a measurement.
{"formula": "Ba3CaPdO6", "space_group": "R-3c", "property": "surface energy and band edges", "of": {"face": "(0 2 -2 1)", "terminations": ["O, with BaCa at 0.65 Å beneath it as cut", "O, with O at 0.36 Å and Ba at 0.86 Å beneath it as cut"]}, "method": {"name": "r²SCAN on a slab, with HSE06 for the band edges that are marked so", "program": "dft", "known_error": "In our tests on ten faces, ionisation energies were on average 0.4 eV off in HSE06 and 0.8 in r²SCAN, and up to 1.1 and 1.7 too low (MgO), and seven faces' affinities 0.3 and 0.4 eV off on average, and up to 0.9 and 1.2; the surface energy is untested."}, "notes": ["The band edges are the crystal's own, and leave out the face's states in the gap, which either side may hold.", "The cut isn't flat, but goes round some atoms.", "The cut breaks 23.4 Ba–O (2.69 to 2.87 Å), 2.3 Ca–O (2.35 Å) and 1.2 Pd–O (2.06 Å) bonds per nm², for the two new faces together.", "The slab's two sides differ, so its energy and stress are their means, and any pair of numbers is in the order of the terminations.", "The slab is bare and stoichiometric. A learned potential (PET-OMat) chose its cut and starting positions, from which r²SCAN relaxed it, with its middle held. A reconstruction may have been missed.", "The remaining notes are on the crystal's structure and ground state.", "In our tests on compounds of Rh, Ir, Pd, Pt or Au with oxygen or a halogen, the gap in r²SCAN was typically 30 to 50% narrower than HSE06's, which may itself be too wide."], "structure": {"cell": {"a": 10.237, "c": 11.727}, "sites": [["Ba", "18e", 0.3635, 0, 0.25], ["Ca", "6a", 0, 0, 0.25], ["Pd", "6b", 0, 0, 0], ["O", "36f", 0.0181, 0.1684, 0.3935]], "relaxed_in": "r²SCAN", "starting_structure": "a guess, made by putting other elements into another crystal's structure, and relaxing or resizing it with learned potentials", "slab": {"atoms": 110, "thickness_A": 20.7, "surface_cell": {"a": 9.8, "b": 9.8, "gamma": 117.0}}}, "values": {"mean_surface_energy_J_per_m2": 1.21, "ionisation_energy_eV": [4.28, 4.32], "electron_affinity_eV": [2.1, 2.14], "ionisation_energy_hse06_eV": [5.15, 5.21], "electron_affinity_hse06_eV": [1.65, 1.7], "filled_surface_states_above_valence_top_eV": 0.5, "empty_surface_states_below_conduction_bottom_eV": 0.83, "mean_tensile_surface_stress_averaged_over_directions_N_per_m": 0.4, "outer_atoms_move_out_from_slab_middle_A": [{"O": -0.2}, {"O": -0.17}]}, "ground_state": {"method": "r²SCAN", "program": "dft", "energy_above_hull_meV_per_atom": 0, "magnetic_order": "none"}, "run_times": {"this_property": ["The learned potential PET-OMat, first guess at the structure, which DFT may not use (22 atoms): 10 s on 4 vCPUs (AMD EPYC).", "The learned potential PET-OMat, screening and relaxations of candidate slabs, 3 runs (at most 128 atoms): from 70 s (1 face) to 3.4 min (12 faces) on 16 vCPUs, summing to 6.6 min.", "r²SCAN relaxation in a fixed cell, 6 runs (cell with vacuum): from 22 s (44 atoms, 6 k-points, 5 steps) to 3.0 min (110 atoms, 9 k-points, 6 steps) on 16 vCPUs (AMD EPYC), summing to 6.8 min.", "r²SCAN single point, 10 runs (cell with vacuum): from 14 s (44 atoms, 9 k-points) to 1.8 min (110 atoms, 9 k-points) on 16 vCPUs (AMD EPYC), summing to 7.5 min.", "r²SCAN single point, 6 runs: from 20 s (22 atoms, 54 k-points) to 57 s (44 atoms, 4 k-points, cell with vacuum) on 4 vCPUs, summing to 3.3 min.", "r²SCAN single point with band energies, 3 runs (cell with vacuum): from 35 s (66 atoms, 9 k-points, bands at 17 k-points) to 4.1 min (110 atoms, 9 k-points, bands at 14 k-points) on 16 vCPUs (AMD EPYC), summing to 6.5 min.", "r²SCAN single point with band energies, 2 runs (22 atoms, bands at 1 k-point): 15 s (3×3×3 k-mesh) and 23 s (32 k-points) on 4 vCPUs (Intel Xeon).", "HSE06 single point with band energies (22 atoms, 32 k-points, bands at 1 k-point): 30 s on 16 vCPUs (AMD EPYC).", "HSE06 single point, 3 runs (cell with vacuum): from 83 s (44 atoms, 4 k-points) to 1.8 min (66 atoms, 4 k-points) on 16 vCPUs, summing to 4.9 min.", "Together these used 9.0 vCPU-hours.", "These runs were for 3 cuts of its faces together."]}}